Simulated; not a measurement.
{"formula": "KNa2ZrF8", "space_group": "P2/m", "property": "electric field gradients and quadrupole couplings", "method": {"name": "r²SCAN", "program": "dft", "known_error": "In our tests on 74 crystals, none a known magnet or with a U, 83 quadrupole couplings lay typically 10% from the measured ones, but small ones can be far off, and in four salts with nearly degenerate d orbitals Fe's Mössbauer splittings were mostly 1.6 to 3 times too large."}, "notes": ["The gradients are for atoms at rest. Vzz is the tensor's principal value of largest size. A coupling is the size of eQVzz/h, for the isotope's tabulated quadrupole moment Q (Stone, IAEA, INDC(NDS)-0833, 2021). A site's number counts its element's sites in the structure's order.", "The gradients are those of the magnetic state, whose order, uneven filling of the orbitals or slight distortion can give a site a gradient or an asymmetry that the structure's symmetry forbids. Where it makes a site's atoms differ, the largest is given. An NQR line leaves out the hyperfine field of that order, which would split it.", "The remaining notes are on the crystal's structure and ground state.", "Where the moments lie on non-metals, the gap in r²SCAN can be far narrower than a hybrid functional's.", "r²SCAN can choose the wrong magnetic order, or give one to a crystal that really has none."], "caution": "Some of these results are doubtful; see the notes after them.", "values": {"sites": {"K": {"Vzz_1e21_V_per_m2": 3.0, "asymmetry": 0.07, "isotope": "39K", "quadrupole_coupling_size_MHz": 4.37, "highest_NQR_line_MHz": 2.19}, "Na": {"Vzz_1e21_V_per_m2": -1.07, "asymmetry": 0.81, "Vzz_axis": "towards a neighbouring F", "isotope": "23Na", "quadrupole_coupling_size_MHz": 2.69, "highest_NQR_line_MHz": 1.48}, "Zr": {"Vzz_1e21_V_per_m2": -3.77, "asymmetry": 0.79, "isotope": "91Zr", "quadrupole_coupling_size_MHz": 16.1, "highest_NQR_line_MHz": 4.4}, "F1": {"Vzz_1e21_V_per_m2": 26.0, "asymmetry": 0.01}, "F2": {"Vzz_1e21_V_per_m2": 2.74, "asymmetry": 0.78}, "F3": {"Vzz_1e21_V_per_m2": 2.61, "asymmetry": 0.45}}}, "structure": {"cell": {"a": 4.72, "b": 7.487, "c": 5.26, "beta": 90.2}, "sites": [["K", "1a", 0, 0, 0], ["Na", "2l", 0.5, 0.2685, 0.5], ["Zr", "1b", 0, 0.5, 0], ["F", "2m", 0.209, 0, 0.5315], ["F", "2n", 0.2483, 0.5, 0.6875], ["F", "4o", 0.2356, 0.3022, 0.1513]], "relaxed_in": "r²SCAN", "starting_structure": "a calculated one from the Alexandria database"}, "ground_state": {"method": "r²SCAN", "program": "dft", "energy_above_hull_meV_per_atom": 60, "magnetic_order": "antiferromagnetic"}, "notes_on_the_results": {"notes": ["Where the asymmetry is near 1, Vzz's sign and axis say little.", "The remaining notes are on the crystal's structure and ground state.", "Started from a learned potential's guess instead, DFT relaxes the crystal into another form, with space group P2/m and 15.97 Å³ per atom, which is 12 meV per atom lower, and which the energy above the hull doesn't count."]}, "run_times": {"this_property": ["r²SCAN single point with electric field gradients (24 atoms, 120 k-points, spin-polarised): 46 s on 16 vCPUs (Intel Xeon)."]}}